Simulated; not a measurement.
{"formula": "Pb3O4", "space_group": "P4_2/mbc", "property": "spin–orbit splittings at the band edges", "method": {"name": "r²SCAN with spin–orbit coupling", "program": "dft", "known_error": "In our tests on 11 semiconductors with no atom heavier than tellurium, r²SCAN's split-off energies were typically 5% under the measured ones (in Carrier and Wei, arXiv:cond-mat/0403409), while its gaps are usually too narrow, and its spin splittings have had only one test against measurement (Sakano et al., arXiv:1205.3005)."}, "notes": ["The bands, and so the gap, were made self-consistent with spin–orbit coupling, with no atom moved.", "The crystal has an inversion, which with time reversal keeps every level twofold, so no band's spins are split.", "The remaining notes are on the crystal's structure and ground state.", "The gap in r²SCAN is typically 20 to 30% too narrow, by our tests."], "structure": {"cell": {"a": 8.903, "c": 6.629}, "sites": [["Pb", "4d", 0, 0.5, 0.25], ["Pb", "8h", 0.1453, 0.1641, 0], ["O", "8g", 0.329, 0.829, 0.25], ["O", "8h", 0.0946, 0.6341, 0]], "relaxed_in": "r²SCAN", "starting_structure": "a measured one from the Crystallography Open Database"}, "values": {"r²SCAN_gap_without_the_coupling_eV": 1.53, "r²SCAN_gap_with_the_coupling_eV": 1.48, "valence_top_at": "M", "conduction_bottom_at": "Γ", "valence_spin_splitting_meV": 0, "valence_spin_splitting_coefficient_α_eV_Å": 0, "conduction_spin_splitting_meV": 0, "conduction_spin_splitting_coefficient_α_eV_Å": 0}, "measured": ["Measured: band gap 2.25 eV (red lead).", "Measured: band gap 2.1 eV (powder, optical).", "Measured: band gap 2.1 eV (diffuse reflectance spectroscopy)."], "ground_state": {"method": "r²SCAN", "program": "dft", "energy_above_hull_meV_per_atom": 0, "magnetic_order": "none"}, "notes_on_the_results": {"notes": ["Without the coupling, neither edge is a threefold level that lies clear of the other bands, so no split-off energy is given.", "The remaining notes are on the crystal's structure and ground state.", "The crystal's relaxation began in space group Pbam with 28 atoms in the primitive cell, and ended within 0.03 Å of the higher symmetry of space group P4_2/mbc."]}, "run_times": {"this_property": ["r²SCAN+SOC single point with band energies (28 atoms, 16 k-points, with a search for the band edges): 19 min on 16 vCPUs (Intel Xeon)."]}}